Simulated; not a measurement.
{"formula": "EuMg2Sb2", "space_group": "P-3m1", "property": "refractive index and optical absorption", "method": {"name": "r²SCAN+rVV10 by independent particles, moved to HSE06's gap, without excitons, local fields, phonons or spin–orbit coupling", "program": "dft", "known_error": "In our test on PbTe, whose gap spin–orbit coupling nearly closes, this method falsely made it a solar cell of 28% efficiency."}, "notes": ["Spin–orbit coupling, which is left out, may change the gap and this spectrum.", "The onsets share the error of HSE06's gap. In our tests on three rock-salt chalcogenides of divalent europium, HSE06's gap was 1 to 1.5 eV narrower than the measured one, and we have no test on its other compounds.", "The remaining notes are on the crystal's structure and ground state.", "r²SCAN can make the volume of a compound of divalent Eu 5% too small.", "r²SCAN puts europium's filled 4f states too high, so the real gap may be much wider than r²SCAN's.", "With spin–orbit coupling a gap in r²SCAN+rVV10 is usually too narrow, so it needn't be nearer the real one than the gap without.", "r²SCAN+rVV10 can choose the wrong magnetic order, or give one to a crystal that really has none."], "caution": "Some of these results are doubtful; see the notes after them.", "values": {"refractive_index_at_long_wavelengths": 2.92, "electronic_permittivity": 8.54, "refractive_index_at_589_nm": 2.77, "refractive_index_at_589_nm_by_polarisation": {"across c": 2.61, "along c": 3.1}, "birefringence_at_long_wavelengths": 0.181, "birefringence_at_589_nm": 0.489, "abbe_number": null, "onset_of_direct_absorption_at_1_per_μm_eV": 1.75, "onset_above_band_gap_eV": 0.72, "onset_of_direct_absorption_at_10_per_μm_eV": 1.75, "direct_absorption_at_589_nm_per_μm": 9.6, "efficiency_of_an_ideal_solar_cell_0.5_μm_thick_by_direct_absorption_percent": 14.0}, "structure": {"cell": {"a": 4.684, "c": 7.655}, "sites": [["Eu", "1a", 0, 0, 0], ["Mg", "2d", "1/3", "2/3", 0.3695], ["Sb", "2d", "1/3", "2/3", 0.7487]], "relaxed_in": "r²SCAN+rVV10", "starting_structure": "a measured one from the Crystallography Open Database"}, "ground_state": {"method": "r²SCAN+rVV10", "program": "dft", "energy_above_hull_meV_per_atom": 0, "magnetic_order": "antiferromagnetic", "kind_of_order_is_decided_in_this_method": false}, "notes_on_the_results": {"notes": ["Spin–orbit coupling takes much of r²SCAN+rVV10's gap, so this spectrum, which lacks it, may be far from the real one.", "Every transition is moved up by 1.51 eV, which makes the least direct gap 1.75 eV, as in HSE06. The band gap in HSE06 is 1.04 eV, and without phonons nothing is absorbed between the two.", "The transition across r²SCAN+rVV10's least direct gap is weak: its Kane energy 2|p|²/m is 0.22 eV, as a mean over polarisations (0.34 across c and 0.00 along c). The first transition at that point whose mean Kane energy is 1 eV or more lies 2.16 eV higher. But absorption is strong just above that gap, so the transition across the least direct gap doesn't describe the edge.", "Some polarisation reaches 1 per μm at 1.75 eV, and at 1.88 eV all of them do, a spread of 0.13 eV. By axis, it is first reached at 1.75 eV across c and 1.88 eV along c.", "Up to 9 eV, the mean ε₂, smoothed, has peaks of 6.1 at 1.8 eV, 2.3 at 2.7 eV and 16 at 5.9 eV.", "Light of 589 nm lies above the direct gap, so the index there is the real part of a complex one, which we haven't tested and which can change fast with the wavelength. The mean index rises by 0.1587 from 656 to 486 nm, for an Abbe number of 11.2, which doesn't count, since the crystal absorbs at or near those wavelengths.", "Sunlight (AM1.5G) offers 46.2 mA/cm² above the band gap of 1.04 eV, of which a film 500 nm thick on a mirror, with no reflection at its front, absorbs 20.9 by direct transitions. With only the radiative loss of a perfect absorber with that gap, a film's efficiency would be 14.0%. With so indirect a gap a real film also absorbs with a phonon's help, as silicon does, and could be far more efficient. That is as uncertain as the absorption near the edge.", "The shift exceeds the gap that it corrects, so the strength of the absorption near the edge is uncertain. Where that absorption is strong, the index is uncertain too, even at long wavelengths. In a magnet one shift for all transitions is crude, and those within an ion's own shell, which colour many such crystals, are missing. If p, d or f levels of Sb form a band edge, spin–orbit coupling mixes them, which can brighten a weak or forbidden transition, though not one that parity forbids, and can shrink the spread between polarisations. r²SCAN+rVV10 misplaces the f levels of Eu, so the transitions from or to them are unreliable.", "The remaining notes are on the crystal's structure and ground state.", "The magnetic order is undecided, since the lowest states are too close to rank with confidence."]}, "run_times": {"this_property": ["HSE06 single point with band energies (10 atoms, 36 k-points, bands at 3 k-points, spin-polarised): 40 s on 16 vCPUs (AMD EPYC).", "r²SCAN+rVV10 single point with independent-particle optics, 2 runs (10 atoms, 432 k-points, spin-polarised): 38 s (1 k-point for the optics, 38 empty bands) and 14 min (76 empty bands) on 16 vCPUs (AMD EPYC).", "Together these used 4.0 vCPU-hours."]}}